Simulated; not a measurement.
{"subject": "Diffusion of one Mg adatom at a close-packed step of Cu(100)", "series": ["Adatoms at a close-packed step of Cu(100), in which the adatom changes", "Mg adatoms at a close-packed step of metals' fcc (100) faces, in which the substrate's metal changes"], "substrate": "The cell has Cu₈₀ and one adatom, in 10.07 × 11.54 Å at 84°, and is 22.9 Å high. It was cut from the fcc crystal (a = 3.561 Å in r²SCAN+rVV10), with close-packed rows along x, and its lowest 40 atoms are held. The slab is the vicinal (9 1 1) face, whose straight steps have no kinks and lie only four or five rows apart. The clean slab was relaxed in each semilocal method, also from one random shake, which found nothing lower by over 0.02 eV. No other reconstruction was tried, whatever the real face does.", "method": {"r²SCAN+rVV10": "Plane-wave PAW in the DFT code, with a cutoff of 450 eV (the middle of a smooth one), 3 × 3 k-points centred on Γ, Gaussian smearing of 0.15 eV extrapolated to zero, and a dipole correction. Sites and saddles were run without spin, unless a test of each found a lower magnetic state. Each site and saddle is converged to 0.03 eV/Å on DFT's own forces, and each saddle's DFT curvature along its path is negative or nearly zero, unless a doubt says otherwise. Forces had an SCF tolerance of 1e-6 eV an atom, which is looser than the default. Each energy had the default, and the program's search for lower electronic states.", "PBEsol": "Converged in the same way at its own lattice constant (+0.1%), with a cutoff of 420 eV. Its points began at r²SCAN+rVV10's, and it had no search of its own for other sites or paths.", "RPBE": "Converged in the same way at its own lattice constant (+3.2%), with a cutoff of 420 eV. Its points began at r²SCAN+rVV10's, and it had no search of its own for other sites or paths.", "search": "The learned potential PET-MAD-S v1.6.0, corrected to this case's 22 r²SCAN+rVV10 points, proposed the structures. From 19 unlike places it found 4 sites and traced 6 paths between sites, and 1 exchange with one surface atom, of which DFT followed the lowest if it came within about 0.6 eV of the hops. Every energy here is DFT's, but which sites a saddle joins, and the stability of each point in other directions, rest on that corrected potential.", "left_out": "The energies have no zero-point or thermal part, and no spin–orbit coupling. The cell is neutral, and the surface has no defects but those named."}, "known_errors": ["Against 5 measured barriers along steps, r²SCAN+rVV10's median error is 35% (0.27 eV), and against 10 measured Ehrlich–Schwoebel barriers it is 0.15 eV (120% of their mean size), with 0.68 eV the worst. PBEsol's are 39% and 136%, and RPBE's 30% and 98%. Always guessing the median measured value would err by 18% and 0.05 eV (44%), so both miss our marks. It was noticed afterwards that one measured descent probably counts from a trap at the step's brink. Counted so, r²SCAN+rVV10's median error falls to 0.10 eV (85%), which still misses. Real steps have kinks, at which descent can be easier. On flat faces, mostly of metals, r²SCAN+rVV10's barriers have a median error of 26% against 87 measurements, which misses our mark of 20%.", "Against 26 measured adsorption energies of metal atoms, nearly all on metals, r²SCAN+rVV10's median error is 26% (0.53 eV; always guessing the measured median gives 15%), and it binds too strongly in 21. That misses our mark of 10%.", "A harder search from other starts, begun on another potential, was made for 7 random cases of this sort (1 slower one had not ended, and may do worse). It changed none of 27 barriers by over 0.03 eV, and 1 more had a value in only one of the searches. Rearranged structures are only met by chance, and it met one over 0.1 eV below the usual search's lowest in none of those cases.", "In 4 random cases at steps, one more layer with a finer k-mesh and more vacuum changed barriers by a mean of 0.02 eV (4% of their mean size) and at most 0.05 eV, and adsorption energies by a mean of 0.01 eV (1% or less of their mean size) and at most 0.01 eV. It changed one case's Ehrlich–Schwoebel barriers by more, from +0.09 to -0.06 eV by a hop, and from -0.07 to -0.16 by exchange. Wider terraces weren't tried. "], "meanings": "An adsorption energy is from the clean slab and the free atom, and is negative where the atom binds. The terrace's hop runs along the step, between the first and second rows behind the edge's own. A barrier for descending counts from the lowest site at the brink, or from the terrace's if the brink has none. An Ehrlich–Schwoebel barrier is the descent's saddle less that of the terrace's hop. In an exchange the adatom takes the place of an atom of the edge, and pushes it out to the step's foot. Exchange on the terrace and along the foot isn't covered, though on some (100) faces it is the terrace's easier move.", "energies_eV": {"barrier for hopping on the terrace": {"r²SCAN+rVV10": 0.302, "PBEsol": 0.302, "RPBE": 0.266}, "barrier for hopping along the step's foot": {"r²SCAN+rVV10": 0.205, "PBEsol": 0.199, "RPBE": 0.183}, "barrier for descending by a hop": {"r²SCAN+rVV10": 0.546, "PBEsol": 0.553, "RPBE": 0.443}, "Ehrlich–Schwoebel barrier, by a hop": {"r²SCAN+rVV10": 0.389, "PBEsol": 0.382, "RPBE": 0.282}, "barrier for descending by exchange": {"r²SCAN+rVV10": 0.637, "PBEsol": 0.651, "RPBE": 0.495}, "Ehrlich–Schwoebel barrier, by exchange": {"r²SCAN+rVV10": 0.481, "PBEsol": 0.479, "RPBE": 0.334}, "energy at the step's foot, from the terrace": {"r²SCAN+rVV10": -0.48, "PBEsol": -0.469, "RPBE": -0.398}, "adsorption energy at the step's foot": {"r²SCAN+rVV10": -2.531, "PBEsol": -2.449, "RPBE": -1.76}}, "agreement_between_methods": ["The barrier for hopping along the step's foot spans 0.022 eV among these 3 methods, or 11% of their mean size.", "The adsorption energy at the step's foot spans 0.771 eV among these 3 methods, or 34% of their mean size.", "Of descent by a hop and descent by exchange, descent by a hop is lower in r²SCAN+rVV10, PBEsol and RPBE.", "They agree on the sign of each energy that more than one of them gives."], "rates_per_second": {"about": "At 25, 100, 250 and 400 °C, for crossing one copy of that saddle from the site that its barrier counts from, by transition-state theory with no tunnelling or recrossing. Every method takes r²SCAN+rVV10's prefactors, which treat the adatom alone, on a held slab, as a quantum harmonic oscillator. The prefactors haven't been checked against measurements, and an error of 0.1 eV in a barrier changes a rate 49-fold at 25 °C and 5.6-fold at 400 °C.", "hopping on the terrace": {"prefactor": "4.3e12, 4.3e12, 4.2e12, 4.2e12 (from vibrations of 3.9, 4.0 and 6.8 THz at the site, and 3.6 and 7.0 THz across the saddle)", "r²SCAN+rVV10": "3.4e7, 3.6e8, 5.2e9, 2.3e10", "PBEsol": "3.4e7, 3.6e8, 5.2e9, 2.3e10", "RPBE": "1.4e8, 1.1e9, 1.2e10, 4.3e10", "fastest_over_slowest": "4.1, 3.1, 2.2, 1.9"}, "hopping along the step's foot": {"prefactor": "3.7e12, 3.7e12, 3.7e12, 3.7e12 (from vibrations of 3.5, 5.5 and 6.9 THz at the site, and 5.0 and 7.3 THz across the saddle)", "r²SCAN+rVV10": "1.3e9, 6.3e9, 3.9e10, 1.1e11", "PBEsol": "1.6e9, 7.6e9, 4.5e10, 1.2e11", "RPBE": "3.0e9, 1.3e10, 6.4e10, 1.6e11", "fastest_over_slowest": "2.4, 2, 1.6, 1.5"}, "descending by a hop": {"prefactor": "5.6e12, 5.6e12, 5.5e12, 5.5e12 (from vibrations of 3.9, 3.9 and 6.6 THz at the site, and 3.0 and 6.1 THz across the saddle)", "r²SCAN+rVV10": "3.3e3, 2.4e5, 3.0e7, 4.5e8", "PBEsol": "2.5e3, 1.9e5, 2.6e7, 4.0e8", "RPBE": "1.8e5, 5.8e6, 3.0e8, 2.7e9", "fastest_over_slowest": "72, 31, 11, 6.7"}, "descending by exchange": {"prefactor": "4.3e12, 4.3e12, 4.2e12, 4.2e12 (assumed to be that for hopping on the terrace, so these rates may be tenfold off or more)", "r²SCAN+rVV10": "7.3e1, 1.1e4, 3.1e6, 7.2e7", "PBEsol": "4.3e1, 6.9e3, 2.3e6, 5.7e7", "RPBE": "1.8e4, 8.8e5, 7.2e7, 8.3e8", "fastest_over_slowest": "4.3e2, 1.3e2, 32, 15"}}, "sites_and_saddles_in_r²SCAN+rVV10": {"terrace site": {"nearest_neighbours_A": "2 Cu at 2.59, 2 Cu at 2.62", "distance_beyond_the_edge's_row_A": -3.77, "height_over_the_edge's_row_A": 1.97, "most_displaced_atom_of_the_slab": "Cu, by 0.03 Å", "adatom's_Bader_charge_e": 1.12, "adatom's_Hirshfeld_moment_muB": 0.0, "change_in_the_work_function_eV": -0.54, "atoms_around_the_adatom_A": "Mg 0.00 0.00 0.00; Cu -1.27 -0.92 -2.06; Cu 1.27 -0.92 -2.06; Cu -1.27 1.56 -1.68; Cu 1.27 1.56 -1.68; Cu 0.00 0.61 -3.63"}, "saddle on the terrace": {"energy_over_the_terrace_site_eV": 0.302, "nearest_neighbours_A": "1 Cu at 2.46, 1 Cu at 2.50", "distance_beyond_the_edge's_row_A": -3.79, "height_over_the_edge's_row_A": 2.14, "most_displaced_atom_of_the_slab": "Cu, by 0.06 Å", "adatom's_Bader_charge_e": 0.97, "adatom's_Hirshfeld_moment_muB": 0.0, "change_in_the_work_function_eV": -0.57, "adatom's_rough_share_of_the_motion_along_the_path": 0.97, "atoms_around_the_adatom_A": "Mg 0.00 0.00 0.00; Cu 0.00 -0.88 -2.30; Cu 0.00 1.63 -1.89; Cu -2.49 -0.86 -2.20; Cu 2.49 -0.86 -2.20; Cu -2.49 1.60 -1.82; Cu 2.49 1.59 -1.82; Cu -1.27 0.66 -3.79; Cu 1.27 0.66 -3.79"}, "site at the brink": {"energy_over_the_terrace_site_eV": 0.145, "nearest_neighbours_A": "2 Cu at 2.58, 2 Cu at 2.65", "distance_beyond_the_edge's_row_A": -1.31, "height_over_the_edge's_row_A": 1.96, "most_displaced_atom_of_the_slab": "Cu, by 0.04 Å", "adatom's_Bader_charge_e": 1.09, "adatom's_Hirshfeld_moment_muB": 0.0, "change_in_the_work_function_eV": -0.56, "atoms_around_the_adatom_A": "Mg 0.00 0.00 0.00; Cu 1.27 -0.89 -2.06; Cu -1.28 -0.89 -2.06; Cu 1.25 1.59 -1.71; Cu -1.26 1.59 -1.70; Cu 0.00 0.67 -3.63"}, "saddle of the descent by a hop": {"energy_over_the_terrace_site_eV": 0.691, "nearest_neighbours_A": "2 Cu at 2.54", "distance_beyond_the_edge's_row_A": 0.63, "height_over_the_edge's_row_A": 2.11, "most_displaced_atom_of_the_slab": "Cu, by 0.03 Å", "adatom's_Bader_charge_e": 0.81, "adatom's_Hirshfeld_moment_muB": 0.0, "change_in_the_work_function_eV": -0.59, "adatom's_rough_share_of_the_motion_along_the_path": 0.99, "atoms_around_the_adatom_A": "Mg 0.00 0.00 0.00; Cu -1.25 -0.30 -2.19; Cu 1.27 -0.30 -2.19; Cu 0.01 1.30 -3.59; Cu -1.25 -2.76 -2.51; Cu 1.27 -2.76 -2.51"}, "saddle of the descent by exchange": {"energy_over_the_terrace_site_eV": 0.782, "nearest_neighbours_A": "1 Cu at 2.43, 1 Cu at 2.48, 1 Cu at 2.66, 1 Cu at 2.84", "distance_beyond_the_edge's_row_A": -0.91, "height_over_the_edge's_row_A": 1.53, "most_displaced_atom_of_the_slab": "Cu, by 1.14 Å, with its neighbours 2 Cu at 2.34, 1 Mg at 2.48, 1 Cu at 2.61, 1 Cu at 2.66 Å", "adatom's_Bader_charge_e": 1.25, "adatom's_Hirshfeld_moment_muB": 0.0, "change_in_the_work_function_eV": -0.41, "adatom's_rough_share_of_the_motion_along_the_path": 0.41, "atoms_around_the_adatom_A": "Mg 0.00 0.00 0.00; Cu -0.58 -1.56 -1.77; Cu -0.51 2.21 -0.99; Cu 1.94 1.24 -1.32; Cu 1.93 -1.29 -1.64; Cu 0.70 0.20 -3.18; Cu -2.89 1.19 -1.31; Cu -1.75 0.20 -3.19; Cu -3.04 -1.30 -1.68; Cu 0.77 2.72 -2.88"}, "site at the step's foot": {"energy_over_the_terrace_site_eV": -0.48, "nearest_neighbours_A": "2 Cu at 2.61, 1 Cu at 2.63, 2 Cu at 2.65", "distance_beyond_the_edge's_row_A": 2.59, "height_over_the_edge's_row_A": 0.27, "most_displaced_atom_of_the_slab": "Cu, by 0.04 Å", "adatom's_Bader_charge_e": 1.29, "adatom's_Hirshfeld_moment_muB": 0.0, "change_in_the_work_function_eV": -0.4, "atoms_around_the_adatom_A": "Mg 0.00 0.00 0.00; Cu -1.28 -0.93 -2.08; Cu 1.28 -0.94 -2.08; Cu 0.00 -2.55 -0.66; Cu 1.26 1.55 -1.74; Cu -1.26 1.56 -1.74; Cu 2.50 -2.50 -0.65; Cu -2.51 -2.50 -0.65; Cu 0.00 0.55 -3.68"}, "saddle along the step's foot": {"energy_over_the_terrace_site_eV": -0.275, "nearest_neighbours_A": "1 Cu at 2.46, 1 Cu at 2.56, 2 Cu at 2.77", "distance_beyond_the_edge's_row_A": 2.46, "height_over_the_edge's_row_A": 0.43, "most_displaced_atom_of_the_slab": "Cu, by 0.12 Å", "adatom's_Bader_charge_e": 1.23, "adatom's_Hirshfeld_moment_muB": 0.0, "change_in_the_work_function_eV": -0.41, "adatom's_rough_share_of_the_motion_along_the_path": 0.96, "atoms_around_the_adatom_A": "Mg 0.00 0.00 0.00; Cu 0.00 -0.82 -2.32; Cu 0.00 1.70 -1.91; Cu 1.24 -2.35 -0.78; Cu -1.24 -2.35 -0.78; Cu 2.51 -0.77 -2.18; Cu -2.52 -0.76 -2.18; Cu 2.49 1.69 -1.86; Cu -2.49 1.69 -1.86; Cu 1.27 0.70 -3.83; Cu -1.27 0.70 -3.83"}}, "clean_surface": {"work_function_eV": {"r²SCAN+rVV10": 4.56, "PBEsol": 4.6, "RPBE": 4.28}}, "free_atom": {"moment_muB": {"r²SCAN+rVV10": 0.0, "PBEsol": 0.0, "RPBE": 0.0}}, "run_times": ["r²SCAN+rVV10 relaxation of a bulk metal in the DFT code (1 atoms): 8 s on 8 vCPUs (AMD EPYC).", "r²SCAN+rVV10 relaxation of a clean slab (80 atoms): 394 s on 16 vCPUs (AMD EPYC).", "search for sites and paths on the learned potential PET-MAD-S v1.6.0 (81 atoms): 396 s on 8 vCPUs (AMD EPYC).", "r²SCAN+rVV10 single points that steer the search in the DFT code, 5 runs (81 atoms): 63 to 494 s each on 16 vCPUs (AMD EPYC, Intel Xeon).", "search for sites and paths on the learned potential PET-MAD-S v1.6.0, corrected to the DFT points so far, 3 runs (81 atoms): 290 to 620 s each on 8 vCPUs (AMD EPYC).", "r²SCAN+rVV10 points that settle a minimum, and its search for lower states, in the DFT code, 3 runs (81 atoms): 686 to 1,139 s each on 16 vCPUs (Intel Xeon).", "r²SCAN+rVV10 points that settle a saddle, and its search for lower states, in the DFT code, 4 runs (81 atoms): 756 to 2,180 s each on 16 vCPUs (AMD EPYC, Intel Xeon).", "r²SCAN+rVV10 single point of a clean slab, with the search for lower states, in the DFT code (80 atoms): 399 s on 16 vCPUs (AMD EPYC).", "r²SCAN+rVV10 states of a free atom in the DFT code (1 atoms): 36 s on 8 vCPUs (AMD EPYC).", "r²SCAN+rVV10 single points for the adatom's vibrations in the DFT code, 6 runs (81 atoms): 194 to 520 s each on 16 vCPUs (AMD EPYC, AMD EPYC 9755, Intel Xeon).", "PBEsol relaxation of a bulk metal in the DFT code (1 atoms): 7 s on 8 vCPUs (AMD EPYC).", "PBEsol relaxation of a clean slab, 2 runs (80 atoms): 33 to 232 s each on 16 vCPUs (AMD EPYC).", "PBEsol single point of a clean slab, with the search for lower states, in the DFT code (80 atoms): 256 s on 16 vCPUs (AMD EPYC).", "PBEsol states of a free atom in the DFT code (1 atoms): 6 s on 8 vCPUs (AMD EPYC).", "PBEsol points that settle a minimum, and its search for lower states, in the DFT code, 3 runs (81 atoms): 284 to 431 s each on 16 vCPUs (Intel Xeon).", "PBEsol points that settle a saddle, and its search for lower states, in the DFT code, 4 runs (81 atoms): 377 to 1,398 s each on 16 vCPUs (AMD EPYC, Intel Xeon).", "RPBE relaxation of a bulk metal in the DFT code (1 atoms): 6 s on 8 vCPUs (AMD EPYC).", "RPBE relaxation of a clean slab, 2 runs (80 atoms): 34 to 230 s each on 16 vCPUs (AMD EPYC).", "RPBE single point of a clean slab, with the search for lower states, in the DFT code (80 atoms): 323 s on 16 vCPUs (AMD EPYC).", "RPBE states of a free atom in the DFT code (1 atoms): 7 s on 8 vCPUs (AMD EPYC).", "RPBE points that settle a minimum, and its search for lower states, in the DFT code, 3 runs (81 atoms): 384 to 418 s each on 16 vCPUs (AMD EPYC, Intel Xeon).", "RPBE points that settle a saddle, and its search for lower states, in the DFT code, 4 runs (81 atoms): 397 to 1,278 s each on 16 vCPUs (AMD EPYC, Intel Xeon)."]}